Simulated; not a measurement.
{"formula": "YMgPt2Zn2", "space_group": "P-3m1", "property": "plasma frequency and Fermi velocity", "method": {"name": "r²SCAN", "program": "The DFT code and BoltzTraP2 26.3.1", "known_error": "In our tests on 28 metals, its plasma frequencies missed the measured ones by 13% in the median and were mostly too high, most of all in the magnets Fe and FeSn, at 1.7 and 2.6 times the measured."}, "notes": ["BoltzTraP2 interpolated the bands from 238 irreducible k-points. The sums over the Fermi surface are at 300 K, without spin–orbit coupling. The plasma frequency is Drude's, unscreened. All electrons are taken to have one mean free path λ, which isn't calculated. Correlations that make electrons heavier are left out."], "structure": {"cell": {"a": 4.365, "c": 6.509}, "sites": [["Y", "1a", 0, 0, 0], ["Mg", "1b", 0, 0, 0.5], ["Pt", "2d", "1/3", "2/3", 0.2788], ["Zn", "2d", "1/3", "2/3", 0.6993]], "relaxed_in": "r²SCAN", "starting_structure": "a calculated one from the Alexandria database"}, "values": {"plasma_frequency_eV": 5.43, "rms_fermi_velocity_1e5_m_per_s": 7.68, "resistivity_times_mean_free_path_1e-16_ohm_m2": 14.0, "lowest_plasma_frequency_eV": 4.08, "highest_plasma_frequency_eV": 6.0, "resistivity_times_mean_free_path_along_best_axis_1e-16_ohm_m2": 11.5, "resistivity_times_mean_free_path_along_worst_axis_1e-16_ohm_m2": 24.2}, "ground_state": {"method": "r²SCAN", "program": "dft", "energy_above_hull_meV_per_atom": 7, "magnetic_order": "none"}, "notes_on_the_results": {"notes": ["The plasma frequency is 6.00 eV in the ab plane and 4.08 along c, with a root mean square of 5.43. On their own k-mesh, these sums have 0.34 states per eV and atom at the Fermi level.", "The resistivity times λ is 11.5 × 10⁻¹⁶ Ω m² in the ab plane and 24.2 along c, with a harmonic mean of 14.0."]}, "run_times": {"this_property": ["r²SCAN single point with band energies, 2 runs (6 atoms, 450 k-points): 12 s (bands at 82 k-points) and 17 s (bands at 238 k-points) on 4 vCPUs (AMD EPYC).", "r²SCAN single point with band energies (6 atoms, 450 k-points, bands at 320 k-points): 9 s on 16 vCPUs (AMD EPYC).", "BoltzTraP2, band interpolation and Boltzmann transport, 2 runs (6 atoms, 5 bands): 14 s (82 irreducible k-points) and 15 s (238 irreducible k-points) on 4 vCPUs (AMD EPYC).", "Together these used 6.3 vCPU-minutes."]}}